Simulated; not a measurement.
{"formula": "CrMo2S4", "space_group": "C2/c", "property": "electric field gradients and quadrupole couplings", "method": {"name": "r²SCAN", "program": "dft", "known_error": "In our tests on 74 crystals, none a known magnet or with a U, 83 quadrupole couplings lay typically 10% from the measured ones, but small ones can be far off, and in four salts with nearly degenerate d orbitals Fe's Mössbauer splittings were mostly 1.6 to 3 times too large."}, "notes": ["The gradients are for atoms at rest. Vzz is the tensor's principal value of largest size. A coupling is the size of eQVzz/h, for the isotope's tabulated quadrupole moment Q (Stone, IAEA, INDC(NDS)-0833, 2021). A site's number counts its element's sites in the structure's order.", "The remaining notes are on the crystal's structure and ground state.", "A measured crystal that otherwise matches it is reported with a distortion to a lower symmetry, which the calculated one lacks.", "r²SCAN can give a metal moments that are too large, or that the real one lacks, and can choose the wrong order."], "caution": "Some of these results are doubtful; see the notes after them.", "structure": {"cell": {"a": 11.921, "b": 6.555, "c": 13.018, "beta": 113.76}, "sites": [["Cr", "4e", 0, 0.1235, 0.25], ["Cr", "4e", 0, 0.6318, 0.25], ["Mo", "8f", 0.1532, 0.1491, 0.5064], ["Mo", "8f", 0.1604, 0.3983, 0.0077], ["S", "8f", 0.0039, 0.1302, 0.606], ["S", "8f", 0.0111, 0.3824, 0.1133], ["S", "8f", 0.2167, 0.1279, 0.3545], ["S", "8f", 0.2338, 0.3777, 0.8655]], "relaxed_in": "r²SCAN", "starting_structure": "a measured one from the Crystallography Open Database"}, "values": {"sites": {"Cr1": {"Vzz_1e21_V_per_m2": -1.81, "asymmetry": 0.1, "isotope": "53Cr", "quadrupole_coupling_size_MHz": 6.56, "highest_NQR_line_MHz": 3.28}, "Cr2": {"Vzz_1e21_V_per_m2": -1.75, "asymmetry": 0.62, "isotope": "53Cr", "quadrupole_coupling_size_MHz": 6.35, "highest_NQR_line_MHz": 3.37}, "Mo1": {"Vzz_1e21_V_per_m2": 2.7, "asymmetry": 0.81, "isotope": "95Mo", "quadrupole_coupling_size_MHz": 1.44, "highest_NQR_line_MHz": 0.392}, "Mo2": {"Vzz_1e21_V_per_m2": -2.69, "asymmetry": 0.15, "isotope": "95Mo", "quadrupole_coupling_size_MHz": 1.43, "highest_NQR_line_MHz": 0.427}, "S1": {"Vzz_1e21_V_per_m2": 0.73, "asymmetry": 0.43, "isotope": "33S", "quadrupole_coupling_size_MHz": 1.23, "highest_NQR_line_MHz": 0.633}, "S2": {"Vzz_1e21_V_per_m2": -1.72, "asymmetry": 0.69, "isotope": "33S", "quadrupole_coupling_size_MHz": 2.88, "highest_NQR_line_MHz": 1.55}, "S3": {"Vzz_1e21_V_per_m2": -2.36, "asymmetry": 0.92, "isotope": "33S", "quadrupole_coupling_size_MHz": 3.95, "highest_NQR_line_MHz": 2.24}, "S4": {"Vzz_1e21_V_per_m2": -3.81, "asymmetry": 0.88, "isotope": "33S", "quadrupole_coupling_size_MHz": 6.39, "highest_NQR_line_MHz": 3.58}}}, "ground_state": {"method": "r²SCAN", "program": "dft", "energy_above_hull_meV_per_atom": 15, "magnetic_order": "antiferromagnetic"}, "notes_on_the_results": {"notes": ["By Löwdin's projections, S2's p orbital along the axis of Vzz holds 1.55 electrons, and the two across it 1.52 each on average; S3's p orbital along the axis of Vzz holds 1.49 electrons, and the two across it 1.44 each on average; S4's p orbital along the axis of Vzz holds 1.53 electrons, and the two across it 1.45 each on average. These counts move charge from anions to cations, so they compare only between sites with like neighbours, and to about 0.03 electron. In our tests an imbalance of under 0.2 electron followed the gradient poorly.", "At Cr1, Cr2, Mo1 and Mo2, a coarser mesh of k-points may change the gradient by up to a quarter, or by 0.04 × 10²¹ V/m² where it is small.", "The gradients are those of the magnetic state, whose order, uneven filling of the orbitals or slight distortion can give a site a gradient or an asymmetry that the structure's symmetry forbids. Where it makes a site's atoms differ, the largest is given. Vzz runs from +0.71 to +0.73 at S1 and from −2.69 to −2.57 at Mo2. An NQR line leaves out the hyperfine field of that order, which would split it.", "Where the asymmetry is near 1, Vzz's sign and axis say little.", "The remaining notes are on the crystal's structure and ground state.", "The crystal's relaxation began in space group Cc with 28 atoms in the primitive cell, and ended within 0.03 Å of the higher symmetry of space group C2/c.", "The ground state's bands, in r²SCAN, touch or overlap only slightly, and that functional can close a real gap."]}, "run_times": {"this_property": ["r²SCAN single point with electric field gradients, 2 runs (56 atoms, spin-polarised): 3.0 min (60 k-points) and 15 min (128 k-points) on 16 vCPUs (AMD EPYC).", "r²SCAN single point (56 atoms, 120 k-points, spin-polarised): 14 min on 16 vCPUs (AMD EPYC).", "Together these used 8.8 vCPU-hours."]}}